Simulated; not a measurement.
{"formula": "SrCaGe2N4", "space_group": "I-4", "property": "piezoelectric response", "method": {"name": "r²SCAN, from the Berry phases and stresses of strained cells, the Born charges and the vibrations at Γ, at 0 K", "program": "dft", "known_error": "In our tests of r²SCAN on three crystals like wurtzite, d₃₃ was 2 to 20% from the measured one, and a soft crystal's coefficients, or those whose electrons' and atoms' parts largely cancel, can be much further off."}, "notes": ["The coefficients are the independent ones of one domain, in Voigt's notation, with x along a and y in the plane of a and b. e is for a held strain, and d for a free crystal. Both change sign in the inverted crystal.", "The remaining notes are on the crystal's structure and ground state.", "The gap in r²SCAN is typically 20 to 30% too narrow, by our tests."], "structure": {"cell": {"a": 5.532, "c": 7.189}, "sites": [["Sr", "2a", 0, 0, 0], ["Ca", "2c", 0, 0.5, 0.25], ["Ge", "2b", 0, 0, 0.5], ["Ge", "2d", 0, 0.5, 0.75], ["N", "8g", 0.1602, 0.2419, 0.6326]], "relaxed_in": "r²SCAN", "starting_structure": "a calculated one from the Open Quantum Materials Database"}, "values": {"largest_longitudinal_e_C_per_m2": 1.39, "largest_longitudinal_d_pC_per_N": 16.1, "largest_shear_d_pC_per_N": 69.7, "size_of_hydrostatic_d_pC_per_N": 0.0, "largest_longitudinal_g_mV_m_per_N": 93.6, "largest_thickness_coupling_k2_percent": 6.5, "largest_shear_thickness_coupling_k2_percent": 23.4, "largest_clamped_film_e31f_C_per_m2": 2.75, "largest_harvesting_figure_GPa": 46.6, "e_C_per_m2": {"e14": 0.54, "e15": 0.24, "e31": 0.34, "e36": 2.42}, "d_pC_per_N": {"d14": 6.6, "d15": 2.9, "d31": 3.4, "d36": 69.3}, "elastic_constants_GPa": {"C11": 288, "C12": 75.6, "C13": 91.2, "C33": 119, "C44": 81.9, "C66": 35.5, "C16": -5.5}}, "ground_state": {"method": "r²SCAN", "program": "dft", "energy_above_hull_meV_per_atom": 27, "magnetic_order": "none"}, "notes_on_the_results": {"notes": ["The longitudinal e is largest in size along (x, y, z) = (0.64, 0.51, 0.58), at +1.39 C/m². Of that, −0.52 comes from the electrons with the atoms held, and +1.91 from the atoms' shifts.", "A plate's most nearly longitudinal thickness vibration has a coupling k² of up to 6.5%, with the plate's normal along (x, y, z) = (0.61, 0.51, 0.61). Along it, the static permittivity with the cell held is 14.9, and the stiffness against stretching is 221 GPa. A shear thickness vibration's k² is up to 23.4%, with the normal along (x, y, z) = (0.04, 0.81, 0.59). Its motion is along (x, y, z) = (1.00, −0.04, 0.01), with an e of 1.43 C/m² in size and a stiffness at zero field of 51.4 GPa. The static permittivity along that normal is 14.7.", "In a film that its substrate holds in the plane, the transverse coefficient e₃₁,f, which is the charge on its faces for a stretch in the plane, is up to 2.75 C/m² in size, with the film's normal along (x, y, z) = (0.53, 0.40, 0.74). With that normal, e₃₁,f is −2.75 C/m² for a stretch along (x, y, z) = (−0.67, 0.74, 0.08), against +0.06 for one across that. Of the −2.75, +0.64 comes from the electrons with the atoms held, and −3.39 from the atoms' shifts. The harvesting figure e₃₁,f²/ε is up to 46.6 GPa, with the normal along (x, y, z) = (0.57, 0.44, 0.69), where e₃₁,f is 2.72 C/m² in size and the film's relative permittivity is 18.0.", "In size, the largest longitudinal d is 16.1 pC/N, along (x, y, z) = (0.62, 0.53, 0.58). The largest voltage coefficient g of a plate with electrodes on its faces, which is d over the free crystal's permittivity, both along its normal, is 93.6 mV m/N, along (x, y, z) = (0.68, 0.59, 0.44). The largest shear coefficient of any cut is 69.7 pC/N in size, with the field along c, and the shear in the plane normal to the field. The crystal isn't polar, so an equal pressure on all sides gives no polarisation."]}, "run_times": {"this_property": ["r²SCAN DFPT Γ-point phonons, permittivity and Born charges with their ground state (8 atoms, 96 k-points, further k-points of its own for the field's response): 10 s on 16 vCPUs (AMD EPYC).", "r²SCAN single point with Berry-phase polarisation, 5 runs (8 atoms, 5×5×5 k-mesh): 8 to 18 s each on 4 vCPUs (AMD EPYC), summing to 65 s.", "Together these used 7.0 vCPU-minutes."]}}